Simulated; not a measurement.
{"material": "amorphous Mg₀.₇Be₀.₃O₁ on 4H-SiC", "family": "amorphous insulators on GaN and silicon carbide", "design": {"channel": "4H-SiC", "host": "Mg", "guest": "Be", "share": 0.3, "nitrogen": 0}, "what": "one periodic stack of amorphous Mg₀.₇Be₀.₃O₁ and 4H-SiC(0001), with two interfaces", "formula": "Be19Mg45C120H24O76Si120", "method": "Quenched from the melt with the learned potential PET-MAD, and partly relaxed in r²SCAN with the channel's inner planes held. The barriers use this stack's line-up, HSE06 edges for the channel, and dielectric-dependent PBE0 edges for the vibrating glass. The channel is two mirrored halves, whose backs are capped with hydrogen and face each other across a gap.", "check_against_measurements": {"summary": "Barriers for holes were compared with 18 photoemission values from three groups, mostly of simple oxides on GaN. A change of insulator within one group's values was 0.63 eV off, against 1.03 eV for predicting no change, but among the metal oxides alone it was hardly better than predicting no change. Barriers for electrons failed the same check (1.6 eV off, no better than no change), and oxynitrides, the interface's own dipole and the other properties are unchecked.", "properties": {"barrier for holes": {"bar": "missed, with an error in a change of 0.63 eV, where 0.5 was allowed and predicting no change gives 1.03", "least_change_taken_as_resolved": "0.65 eV"}}, "failed": {"barrier for electrons": "an error in a change of 1.63 eV, against a bar of 0.50 and 1.60 for predicting no change"}}, "known_limit": "Against 12 measured cases on GaN and SiC, ten of this method's conduction edges were within about 0.8 eV, as often high as low. MgO's was about 3 eV too low, and that of an oxide of Al and Ti 1.5 eV too high. So a change in the barrier for electrons between insulators was no better than predicting none.", "caveats": ["By our own rule, a cell is partly crystallised if its cations' strongest Bragg peak is over half a perfect crystal's. Glassy ones have 0.15 to 0.4 of it, and some lie between.", "The hybrid's gaps of these glasses can miss those of real films by about 2 eV either way. Silica's is 9.9 eV against a measured 8.9 (Afanas'ev and Stesmans, 2000), and MgO's barriers on GaN are 2.3 eV for holes and 0.1 for electrons, against a measured 1.2 and 2.8 (Supardan and colleagues, 2019)."], "why_null": "On GaN, this method put the conduction edge about 3 eV too low for MgO, and 1.5 eV too high for an oxide of Al and Ti, so it gives no barrier for electrons for insulators like those.", "quench_ps": 13.8, "partly_crystallised": false, "strongest_bragg_peak_of_the_cations": 0.212, "barriers_ev": {"electrons": null, "holes": 2.897}, "r2scan_gap_at_one_k_point_ev": 2.588, "largest_force_left_ev_angstrom": 0.052, "structure_from_learned_potential": {"lattice_angstrom": [[9.228, 5.328, 0.0], [-9.228, 5.328, 0.0], [0.0, 0.0, 45.244]], "sites_fractional": [["Si", 0.9988, 0.5022, 0.6068], ["Si", 0.1656, 0.8357, 0.6077], ["Si", 0.9955, 0.9975, 0.6054], ["Si", 0.1631, 0.3364, 0.6055], ["Si", 0.335, 0.6732, 0.6076], ["Si", 0.3285, 0.1678, 0.6045], ["Si", 0.4964, 0.5006, 0.604], ["Si", 0.6634, 0.8345, 0.6048], ["Si", 0.4968, 0.0091, 0.6076], ["Si", 0.6628, 0.3359, 0.6051], ["Si", 0.8291, 0.6668, 0.6058], ["Si", 0.8296, 0.1695, 0.6066], ["C", 0.167, 0.67, 0.593], ["C", 0.3293, 0.0011, 0.592], ["C", 0.1617, 0.1678, 0.592], ["C", 0.3303, 0.5037, 0.5922], ["C", 0.4982, 0.84, 0.593], ["C", 0.4956, 0.3344, 0.5908], ["C", 0.6637, 0.6674, 0.591], ["C", 0.8309, 0.0022, 0.5923], ["C", 0.6646, 0.1691, 0.5923], ["C", 0.8317, 0.5014, 0.5922], ["C", 0.9985, 0.8329, 0.5923], ["C", 0.9966, 0.3346, 0.5922], ["Si", 0.167, 0.6676, 0.5508], ["Si", 0.3325, 0.9995, 0.5503], ["Si", 0.1657, 0.1667, 0.55], ["Si", 0.3326, 0.501, 0.5501], ["Si", 0.4992, 0.8347, 0.5506], ["Si", 0.4994, 0.3335, 0.5495], ["Si", 0.6664, 0.6666, 0.5497], ["Si", 0.8329, 0.0005, 0.5502], ["Si", 0.6662, 0.1667, 0.5503], ["Si", 0.8333, 0.5002, 0.5503], ["Si", 0.0001, 0.8331, 0.5503], ["Si", 0.9992, 0.3335, 0.5503], ["C", 0.1667, 0.5, 0.5363], ["C", 0.3333, 0.8333, 0.5363], ["C", 0.1667, 1.0, 0.5363], ["C", 0.3333, 0.3333, 0.5363], ["C", 0.5, 0.6667, 0.5363], ["C", 0.5, 0.1667, 0.5363], ["C", 0.6667, 0.5, 0.5363], ["C", 0.8333, 0.8333, 0.5363], ["C", 0.6667, 1.0, 0.5363], ["C", 0.8333, 0.3333, 0.5363], ["C", 0.0, 0.6667, 0.5363], ["C", 0.0, 0.1667, 0.5363], ["Si", 0.1667, 0.5, 0.4944], ["Si", 0.3333, 0.8333, 0.4944], ["Si", 0.1667, 1.0, 0.4944], ["Si", 0.3333, 0.3333, 0.4944], ["Si", 0.5, 0.6667, 0.4944], ["Si", 0.5, 0.1667, 0.4944], ["Si", 0.6667, 0.5, 0.4944], ["Si", 0.8333, 0.8333, 0.4944], ["Si", 0.6667, 1.0, 0.4944], ["Si", 0.8333, 0.3333, 0.4944], ["Si", 0.0, 0.6667, 0.4944], ["Si", 0.0, 0.1667, 0.4944], ["C", 0.1667, 0.6667, 0.4805], ["C", 0.3333, 0.0, 0.4805], ["C", 0.1667, 0.1667, 0.4805], ["C", 0.3333, 0.5, 0.4805], ["C", 0.5, 0.8333, 0.4805], ["C", 0.5, 0.3333, 0.4805], ["C", 0.6667, 0.6667, 0.4805], ["C", 0.8333, 0.0, 0.4805], ["C", 0.6667, 0.1667, 0.4805], ["C", 0.8333, 0.5, 0.4805], ["C", 0.0, 0.8333, 0.4805], ["C", 0.0, 0.3333, 0.4805], ["Si", 0.1667, 0.6667, 0.4387], ["Si", 0.3333, 0.0, 0.4387], ["Si", 0.1667, 0.1667, 0.4387], ["Si", 0.3333, 0.5, 0.4387], ["Si", 0.5, 0.8333, 0.4387], ["Si", 0.5, 0.3333, 0.4387], ["Si", 0.6667, 0.6667, 0.4387], ["Si", 0.8333, 0.0, 0.4387], ["Si", 0.6667, 0.1667, 0.4387], ["Si", 0.8333, 0.5, 0.4387], ["Si", 0.0, 0.8333, 0.4387], ["Si", 0.0, 0.3333, 0.4387], ["C", 1.0, 0.5, 0.425], ["C", 0.1667, 0.8333, 0.425], ["C", 0.0, 0.0, 0.425], ["C", 0.1667, 0.3333, 0.425], ["C", 0.3333, 0.6667, 0.425], ["C", 0.3333, 0.1667, 0.425], ["C", 0.5, 0.5, 0.425], ["C", 0.6667, 0.8333, 0.425], ["C", 0.5, 1.0, 0.425], ["C", 0.6667, 0.3333, 0.425], ["C", 0.8333, 0.6667, 0.425], ["C", 0.8333, 0.1667, 0.425], ["Si", 1.0, 0.5, 0.3831], ["Si", 0.1667, 0.8333, 0.3831], ["Si", 0.0, 0.0, 0.3831], ["Si", 0.1667, 0.3333, 0.3831], ["Si", 0.3333, 0.6667, 0.3831], ["Si", 0.3333, 0.1667, 0.3831], ["Si", 0.5, 0.5, 0.3831], ["Si", 0.6667, 0.8333, 0.3831], ["Si", 0.5, 1.0, 0.3831], ["Si", 0.6667, 0.3333, 0.3831], ["Si", 0.8333, 0.6667, 0.3831], ["Si", 0.8333, 0.1667, 0.3831], ["C", 0.1667, 0.6667, 0.3692], ["C", 0.3333, 0.0, 0.3692], ["C", 0.1667, 0.1667, 0.3692], ["C", 0.3333, 0.5, 0.3692], ["C", 0.5, 0.8333, 0.3692], ["C", 0.5, 0.3333, 0.3692], ["C", 0.6667, 0.6667, 0.3692], ["C", 0.8333, 0.0, 0.3692], ["C", 0.6667, 0.1667, 0.3692], ["C", 0.8333, 0.5, 0.3692], ["C", 0.0, 0.8333, 0.3692], ["C", 0.0, 0.3333, 0.3692], ["H", 0.1667, 0.6667, 0.3455], ["H", 0.3333, 0.0, 0.3455], ["H", 0.1667, 0.1667, 0.3455], ["H", 0.3333, 0.5, 0.3455], ["H", 0.5, 0.8333, 0.3455], ["H", 0.5, 0.3333, 0.3455], ["H", 0.6667, 0.6667, 0.3455], ["H", 0.8333, 0.0, 0.3455], ["H", 0.6667, 0.1667, 0.3455], ["H", 0.8333, 0.5, 0.3455], ["H", 0.0, 0.8333, 0.3455], ["H", 0.0, 0.3333, 0.3455], ["Si", 0.0008, 0.4988, 0.9992], ["Si", 0.1719, 0.8427, 0.0002], ["Si", 0.0041, 0.0057, 0.0013], ["Si", 0.1664, 0.3375, 0.0002], ["Si", 0.3368, 0.6726, 0.9985], ["Si", 0.3417, 0.1806, 0.0001], ["Si", 0.5061, 0.5091, 0.9997], ["Si", 0.671, 0.8418, 0.001], ["Si", 0.5043, 0.0076, 0.0001], ["Si", 0.6735, 0.3414, 0.9999], ["Si", 0.8406, 0.6772, 0.0006], ["Si", 0.8399, 0.1692, 0.0006], ["C", 0.1686, 0.6704, 0.0121], ["C", 0.3387, 0.0089, 0.0137], ["C", 0.1712, 0.1733, 0.0138], ["C", 0.3364, 0.5051, 0.013], ["C", 0.5016, 0.8386, 0.0134], ["C", 0.5084, 0.3438, 0.0141], ["C", 0.6709, 0.6741, 0.0138], ["C", 0.8368, 0.0044, 0.0152], ["C", 0.6724, 0.1726, 0.0133], ["C", 0.8386, 0.507, 0.0135], ["C", 0.0061, 0.8403, 0.0148], ["C", 0.0016, 0.3359, 0.0147], ["Si", 0.1669, 0.667, 0.055], ["Si", 0.3342, 0.0016, 0.0556], ["Si", 0.1675, 0.1679, 0.0557], ["Si", 0.3338, 0.5009, 0.0553], ["Si", 0.4998, 0.8339, 0.0555], ["Si", 0.5016, 0.3353, 0.0557], ["Si", 0.6671, 0.6676, 0.0557], ["Si", 0.8338, 0.0008, 0.0563], ["Si", 0.6676, 0.1677, 0.0555], ["Si", 0.8342, 0.5011, 0.0555], ["Si", 0.0011, 0.8343, 0.0561], ["Si", 0.0001, 0.3336, 0.056], ["C", 0.1667, 0.5, 0.0694], ["C", 0.3333, 0.8333, 0.0694], ["C", 0.1667, 1.0, 0.0694], ["C", 0.3333, 0.3333, 0.0694], ["C", 0.5, 0.6667, 0.0694], ["C", 0.5, 0.1667, 0.0694], ["C", 0.6667, 0.5, 0.0694], ["C", 0.8333, 0.8333, 0.0694], ["C", 0.6667, 1.0, 0.0694], ["C", 0.8333, 0.3333, 0.0694], ["C", 0.0, 0.6667, 0.0694], ["C", 0.0, 0.1667, 0.0694], ["Si", 0.1667, 0.5, 0.1113], ["Si", 0.3333, 0.8333, 0.1113], ["Si", 0.1667, 1.0, 0.1113], ["Si", 0.3333, 0.3333, 0.1113], ["Si", 0.5, 0.6667, 0.1113], ["Si", 0.5, 0.1667, 0.1113], ["Si", 0.6667, 0.5, 0.1113], ["Si", 0.8333, 0.8333, 0.1113], ["Si", 0.6667, 1.0, 0.1113], ["Si", 0.8333, 0.3333, 0.1113], ["Si", 0.0, 0.6667, 0.1113], ["Si", 0.0, 0.1667, 0.1113], ["C", 0.1667, 0.6667, 0.1252], ["C", 0.3333, 0.0, 0.1252], ["C", 0.1667, 0.1667, 0.1252], ["C", 0.3333, 0.5, 0.1252], ["C", 0.5, 0.8333, 0.1252], ["C", 0.5, 0.3333, 0.1252], ["C", 0.6667, 0.6667, 0.1252], ["C", 0.8333, 0.0, 0.1252], ["C", 0.6667, 0.1667, 0.1252], ["C", 0.8333, 0.5, 0.1252], ["C", 0.0, 0.8333, 0.1252], ["C", 0.0, 0.3333, 0.1252], ["Si", 0.1667, 0.6667, 0.167], ["Si", 0.3333, 0.0, 0.167], ["Si", 0.1667, 0.1667, 0.167], ["Si", 0.3333, 0.5, 0.167], ["Si", 0.5, 0.8333, 0.167], ["Si", 0.5, 0.3333, 0.167], ["Si", 0.6667, 0.6667, 0.167], ["Si", 0.8333, 0.0, 0.167], ["Si", 0.6667, 0.1667, 0.167], ["Si", 0.8333, 0.5, 0.167], ["Si", 0.0, 0.8333, 0.167], ["Si", 0.0, 0.3333, 0.167], ["C", 1.0, 0.5, 0.1807], ["C", 0.1667, 0.8333, 0.1807], ["C", 0.0, 0.0, 0.1807], ["C", 0.1667, 0.3333, 0.1807], ["C", 0.3333, 0.6667, 0.1807], ["C", 0.3333, 0.1667, 0.1807], ["C", 0.5, 0.5, 0.1807], ["C", 0.6667, 0.8333, 0.1807], ["C", 0.5, 1.0, 0.1807], ["C", 0.6667, 0.3333, 0.1807], ["C", 0.8333, 0.6667, 0.1807], ["C", 0.8333, 0.1667, 0.1807], ["Si", 1.0, 0.5, 0.2226], ["Si", 0.1667, 0.8333, 0.2226], ["Si", 0.0, 0.0, 0.2226], ["Si", 0.1667, 0.3333, 0.2226], ["Si", 0.3333, 0.6667, 0.2226], ["Si", 0.3333, 0.1667, 0.2226], ["Si", 0.5, 0.5, 0.2226], ["Si", 0.6667, 0.8333, 0.2226], ["Si", 0.5, 1.0, 0.2226], ["Si", 0.6667, 0.3333, 0.2226], ["Si", 0.8333, 0.6667, 0.2226], ["Si", 0.8333, 0.1667, 0.2226], ["C", 0.1667, 0.6667, 0.2365], ["C", 0.3333, 0.0, 0.2365], ["C", 0.1667, 0.1667, 0.2365], ["C", 0.3333, 0.5, 0.2365], ["C", 0.5, 0.8333, 0.2365], ["C", 0.5, 0.3333, 0.2365], ["C", 0.6667, 0.6667, 0.2365], ["C", 0.8333, 0.0, 0.2365], ["C", 0.6667, 0.1667, 0.2365], ["C", 0.8333, 0.5, 0.2365], ["C", 0.0, 0.8333, 0.2365], ["C", 0.0, 0.3333, 0.2365], ["H", 0.1667, 0.6667, 0.2602], ["H", 0.3333, 0.0, 0.2602], ["H", 0.1667, 0.1667, 0.2602], ["H", 0.3333, 0.5, 0.2602], ["H", 0.5, 0.8333, 0.2602], ["H", 0.5, 0.3333, 0.2602], ["H", 0.6667, 0.6667, 0.2602], ["H", 0.8333, 0.0, 0.2602], ["H", 0.6667, 0.1667, 0.2602], ["H", 0.8333, 0.5, 0.2602], ["H", 0.0, 0.8333, 0.2602], ["H", 0.0, 0.3333, 0.2602], ["O", 0.6176, 0.6621, 0.6859], ["Be", 0.8088, 0.9755, 0.8364], ["Mg", 0.2847, 0.2339, 0.8927], ["O", 0.3622, 0.207, 0.9648], ["Be", 0.1884, 0.7813, 0.9359], ["Mg", 0.8752, 0.5506, 0.9402], ["Be", 0.4897, 0.1995, 0.654], ["O", 0.1567, 0.1548, 0.6916], ["O", 0.4665, 0.2237, 0.9078], ["Mg", 0.0061, 0.1591, 0.6615], ["O", 0.9861, 0.4706, 0.9631], ["Mg", 0.0207, 0.8889, 0.9329], ["O", 0.977, 0.9833, 0.7549], ["O", 0.9602, 0.8175, 0.6937], ["O", 0.701, 0.8387, 0.7502], ["O", 0.494, 0.5056, 0.641], ["Be", 0.3238, 0.6789, 0.8373], ["Mg", 0.1746, 0.5224, 0.6663], ["O", 0.3295, 0.4418, 0.9034], ["Mg", 0.4573, 0.662, 0.7063], ["Mg", 0.3395, 0.0266, 0.8306], ["Be", 0.4598, 0.9077, 0.8012], ["O", 0.3442, 0.676, 0.9619], ["O", 0.1325, 0.3223, 0.7432], ["Mg", 0.9578, 0.7775, 0.8259], ["Be", 0.5869, 0.2201, 0.8894], ["Be", 0.5297, 0.1691, 0.7053], ["Mg", 0.6523, 0.4892, 0.6673], ["O", 0.2012, 0.7048, 0.7508], ["O", 0.9884, 0.0016, 0.9656], ["O", 0.8147, 0.1474, 0.7524], ["O", 0.5111, 0.0163, 0.9633], ["Mg", 0.6877, 0.1772, 0.9447], ["Mg", 0.6026, 0.626, 0.7548], ["Be", 0.8578, 0.6753, 0.7106], ["O", 0.1549, 0.2207, 0.7983], ["O", 0.846, 0.0557, 0.6916], ["O", 0.8099, 0.6741, 0.7436], ["O", 0.6026, 0.5421, 0.8548], ["Be", 0.7613, 0.1269, 0.674], ["O", 0.9369, 0.64, 0.8579], ["O", 0.6747, 0.1659, 0.6956], ["Mg", 0.1511, 0.7552, 0.7881], ["O", 0.8351, 0.1696, 0.6431], ["Mg", 0.3223, 0.1751, 0.7152], ["O", 0.9314, 0.3261, 0.852], ["O", 0.8227, 0.6647, 0.6419], ["Mg", 0.3673, 0.8809, 0.7341], ["Mg", 0.75, 0.5239, 0.8764], ["Be", 0.5543, 0.6647, 0.6549], ["O", 0.9997, 0.3231, 0.9136], ["Mg", 0.2669, 0.5926, 0.7755], ["Mg", 0.4834, 0.8457, 0.9371], ["O", 0.5101, 0.5203, 0.9627], ["Mg", 0.1174, 0.709, 0.878], ["Mg", 0.0005, 0.5165, 0.8311], ["Be", 0.2705, 0.9559, 0.8949], ["O", 0.4881, 0.0332, 0.6437], ["Mg", 0.8123, 0.5225, 0.7722], ["O", 0.8123, 0.5356, 0.6937], ["Mg", 0.8471, 0.2002, 0.8862], ["O", 0.6816, 0.3432, 0.9631], ["O", 0.4882, 0.9675, 0.7699], ["O", 0.8334, 0.1012, 0.8156], ["O", 0.7645, 0.986, 0.8691], ["Be", 0.8445, 0.978, 0.951], ["Mg", 0.3242, 0.4935, 0.944], ["O", 0.1584, 0.9209, 0.8067], ["O", 0.4844, 0.8503, 0.7051], ["Mg", 0.6207, 0.6684, 0.8229], ["O", 0.3323, 0.172, 0.6409], ["O", 0.3891, 0.2281, 0.8198], ["Mg", 0.5392, 0.3736, 0.9389], ["O", 0.0471, 0.7048, 0.9191], ["O", 0.7058, 0.537, 0.9173], ["O", 0.8497, 0.1629, 0.9632], ["O", 0.3597, 0.0184, 0.7057], ["O", 0.2936, 0.4701, 0.6938], ["O", 0.9575, 0.6285, 0.8005], ["O", 0.9366, 0.4777, 0.7413], ["O", 0.6567, 0.8162, 0.6408], ["Mg", 0.8147, 0.8305, 0.6676], ["Be", 0.0091, 0.3346, 0.9475], ["O", 0.3917, 0.5579, 0.7469], ["O", 0.1518, 0.3464, 0.9642], ["Mg", 0.3633, 0.8645, 0.6712], ["O", 0.584, 0.2616, 0.7383], ["O", 0.3017, 0.2148, 0.7559], ["O", 0.4795, 0.7148, 0.8456], ["O", 0.8482, 0.6905, 0.9648], ["O", 0.1672, 0.838, 0.6447], ["O", 0.135, 0.6419, 0.6949], ["O", 0.6588, 0.3096, 0.8614], ["Be", 0.2675, 0.4406, 0.7263], ["Mg", 0.9754, 0.3438, 0.7624], ["Mg", 0.6813, 0.9838, 0.7215], ["O", 0.323, 0.7479, 0.8065], ["O", 0.1806, 0.8626, 0.9642], ["Mg", 0.0347, 0.2708, 0.8234], ["O", 0.6854, 0.3138, 0.7965], ["Mg", 0.5867, 0.3847, 0.8289], ["Mg", 0.7237, 0.2091, 0.8303], ["Mg", 0.0049, 0.1224, 0.7224], ["O", 0.0077, 0.5071, 0.6425], ["Mg", 0.4944, 0.3023, 0.775], ["Be", 0.2562, 0.246, 0.8262], ["O", 0.5976, 0.5171, 0.7902], ["O", 0.6823, 0.8578, 0.9645], ["O", 0.3302, 0.8786, 0.9179], ["Mg", 0.3546, 0.058, 0.9405], ["Mg", 0.3229, 0.3323, 0.6661], ["Mg", 0.1439, 0.4089, 0.8801], ["O", 0.8124, 0.8475, 0.8205], ["Mg", 0.1339, 0.9746, 0.6704], ["Mg", 0.1473, 0.0464, 0.7793], ["Be", 0.7351, 0.8897, 0.8971], ["Mg", 0.5429, 0.9102, 0.8657], ["Mg", 0.6481, 0.1635, 0.7663], ["O", 0.4866, 0.2793, 0.6857], ["O", 0.6522, 0.1274, 0.9031], ["O", 0.5713, 0.7811, 0.9051], ["Mg", 0.9878, 0.653, 0.6673], ["O", 0.639, 0.3287, 0.6407], ["O", 0.3478, 0.6808, 0.6444], ["O", 0.5247, 0.0107, 0.8291], ["O", 0.1919, 0.5935, 0.8579], ["O", 0.9906, 0.9897, 0.642], ["Mg", 0.7749, 0.3644, 0.7138], ["O", 0.1906, 0.269, 0.8548], ["Mg", 0.486, 0.5969, 0.8795], ["O", 0.1615, 0.3372, 0.6423], ["O", 0.091, 0.4455, 0.7975], ["O", 0.1943, 0.0292, 0.9103], ["Be", 0.085, 0.6083, 0.7271], ["Mg", 0.8208, 0.9991, 0.7792], ["Be", 0.8462, 0.8345, 0.7461], ["O", 0.8431, 0.9001, 0.9203], ["Mg", 0.6919, 0.6945, 0.939], ["Be", 0.2097, 0.2799, 0.7671], ["O", 0.2652, 0.9066, 0.8644]]}, "structure_after_r2scan": {"lattice_angstrom": [[9.228, 5.328, 0.0], [-9.228, 5.328, 0.0], [0.0, 0.0, 45.244]], "sites_fractional": [["Si", 0.9983, 0.4965, 0.6063], ["Si", 0.1646, 0.8294, 0.6072], ["Si", 0.9957, 0.9917, 0.6054], ["Si", 0.1623, 0.3303, 0.6053], ["Si", 0.3327, 0.6673, 0.6071], ["Si", 0.3287, 0.1629, 0.6042], ["Si", 0.4956, 0.4954, 0.6039], ["Si", 0.6626, 0.8286, 0.6051], ["Si", 0.4967, 0.0035, 0.6069], ["Si", 0.6627, 0.3306, 0.6047], ["Si", 0.829, 0.6616, 0.6057], ["Si", 0.8295, 0.1636, 0.6067], ["C", 0.1658, 0.6649, 0.5925], ["C", 0.3289, 0.9963, 0.5918], ["C", 0.1616, 0.1628, 0.592], ["C", 0.3296, 0.4986, 0.5922], ["C", 0.498, 0.8349, 0.593], ["C", 0.4958, 0.3302, 0.5906], ["C", 0.6633, 0.6629, 0.5911], ["C", 0.8305, 0.9967, 0.5925], ["C", 0.6651, 0.1646, 0.5921], ["C", 0.8314, 0.4968, 0.592], ["C", 0.9979, 0.8281, 0.5921], ["C", 0.9961, 0.3292, 0.5921], ["Si", 0.1668, 0.6667, 0.5506], ["Si", 0.3323, 0.9987, 0.5502], ["Si", 0.1656, 0.1659, 0.5501], ["Si", 0.3323, 0.5, 0.5502], ["Si", 0.4993, 0.8339, 0.5507], ["Si", 0.4993, 0.3329, 0.5495], ["Si", 0.6663, 0.6659, 0.5498], ["Si", 0.8327, 0.9995, 0.5504], ["Si", 0.6666, 0.166, 0.5503], ["Si", 0.8332, 0.4995, 0.5503], ["Si", 1.0, 0.8322, 0.5503], ["Si", 0.999, 0.3325, 0.5503], ["C", 0.1667, 0.5, 0.5363], ["C", 0.3333, 0.8333, 0.5363], ["C", 0.1667, 1.0, 0.5363], ["C", 0.3333, 0.3333, 0.5363], ["C", 0.5, 0.6667, 0.5363], ["C", 0.5, 0.1667, 0.5363], ["C", 0.6667, 0.5, 0.5363], ["C", 0.8333, 0.8333, 0.5363], ["C", 0.6667, 1.0, 0.5363], ["C", 0.8333, 0.3333, 0.5363], ["C", 0.0, 0.6667, 0.5363], ["C", 0.0, 0.1667, 0.5363], ["Si", 0.1667, 0.5, 0.4944], ["Si", 0.3333, 0.8333, 0.4944], ["Si", 0.1667, 1.0, 0.4944], ["Si", 0.3333, 0.3333, 0.4944], ["Si", 0.5, 0.6667, 0.4944], ["Si", 0.5, 0.1667, 0.4944], ["Si", 0.6667, 0.5, 0.4944], ["Si", 0.8333, 0.8333, 0.4944], ["Si", 0.6667, 1.0, 0.4944], ["Si", 0.8333, 0.3333, 0.4944], ["Si", 0.0, 0.6667, 0.4944], ["Si", 0.0, 0.1667, 0.4944], ["C", 0.1667, 0.6667, 0.4805], ["C", 0.3333, 0.0, 0.4805], ["C", 0.1667, 0.1667, 0.4805], ["C", 0.3333, 0.5, 0.4805], ["C", 0.5, 0.8333, 0.4805], ["C", 0.5, 0.3333, 0.4805], ["C", 0.6667, 0.6667, 0.4805], ["C", 0.8333, 0.0, 0.4805], ["C", 0.6667, 0.1667, 0.4805], ["C", 0.8333, 0.5, 0.4805], ["C", 0.0, 0.8333, 0.4805], ["C", 0.0, 0.3333, 0.4805], ["Si", 0.1667, 0.6667, 0.4387], ["Si", 0.3333, 0.0, 0.4387], ["Si", 0.1667, 0.1667, 0.4387], ["Si", 0.3333, 0.5, 0.4387], ["Si", 0.5, 0.8333, 0.4387], ["Si", 0.5, 0.3333, 0.4387], ["Si", 0.6667, 0.6667, 0.4387], ["Si", 0.8333, 0.0, 0.4387], ["Si", 0.6667, 0.1667, 0.4387], ["Si", 0.8333, 0.5, 0.4387], ["Si", 0.0, 0.8333, 0.4387], ["Si", 0.0, 0.3333, 0.4387], ["C", 1.0, 0.5, 0.425], ["C", 0.1667, 0.8333, 0.425], ["C", 0.0, 0.0, 0.425], ["C", 0.1667, 0.3333, 0.425], ["C", 0.3333, 0.6667, 0.425], ["C", 0.3333, 0.1667, 0.425], ["C", 0.5, 0.5, 0.425], ["C", 0.6667, 0.8333, 0.425], ["C", 0.5, 1.0, 0.425], ["C", 0.6667, 0.3333, 0.425], ["C", 0.8333, 0.6667, 0.425], ["C", 0.8333, 0.1667, 0.425], ["Si", 1.0, 0.5, 0.3831], ["Si", 0.1667, 0.8333, 0.3831], ["Si", 0.0, 0.0, 0.3831], ["Si", 0.1667, 0.3333, 0.3831], ["Si", 0.3333, 0.6667, 0.3831], ["Si", 0.3333, 0.1667, 0.3831], ["Si", 0.5, 0.5, 0.3831], ["Si", 0.6667, 0.8333, 0.3831], ["Si", 0.5, 1.0, 0.3831], ["Si", 0.6667, 0.3333, 0.3831], ["Si", 0.8333, 0.6667, 0.3831], ["Si", 0.8333, 0.1667, 0.3831], ["C", 0.1667, 0.6667, 0.3692], ["C", 0.3333, 0.0, 0.3692], ["C", 0.1667, 0.1667, 0.3692], ["C", 0.3333, 0.5, 0.3692], ["C", 0.5, 0.8333, 0.3692], ["C", 0.5, 0.3333, 0.3692], ["C", 0.6667, 0.6667, 0.3692], ["C", 0.8333, 0.0, 0.3692], ["C", 0.6667, 0.1667, 0.3692], ["C", 0.8333, 0.5, 0.3692], ["C", 0.0, 0.8333, 0.3692], ["C", 0.0, 0.3333, 0.3692], ["H", 0.1667, 0.6667, 0.3455], ["H", 0.3333, 0.0, 0.3455], ["H", 0.1667, 0.1667, 0.3455], ["H", 0.3333, 0.5, 0.3455], ["H", 0.5, 0.8333, 0.3455], ["H", 0.5, 0.3333, 0.3455], ["H", 0.6667, 0.6667, 0.3455], ["H", 0.8333, 0.0, 0.3455], ["H", 0.6667, 0.1667, 0.3455], ["H", 0.8333, 0.5, 0.3455], ["H", 0.0, 0.8333, 0.3455], ["H", 0.0, 0.3333, 0.3455], ["Si", 0.9998, 0.4953, 0.9992], ["Si", 0.1695, 0.8375, 0.0002], ["Si", 0.0022, 0.0012, 0.0005], ["Si", 0.1642, 0.3332, 0.0002], ["Si", 0.3346, 0.6672, 0.9987], ["Si", 0.3387, 0.1744, 0.9996], ["Si", 0.5035, 0.5037, 0.9996], ["Si", 0.6702, 0.8382, 0.0007], ["Si", 0.5024, 0.0027, 0.0005], ["Si", 0.6713, 0.3367, 1.0], ["Si", 0.8387, 0.6724, 0.0001], ["Si", 0.8393, 0.1682, 0.001], ["C", 0.1676, 0.6671, 0.0123], ["C", 0.3363, 0.0042, 0.0137], ["C", 0.1689, 0.1687, 0.0133], ["C", 0.3348, 0.5009, 0.0131], ["C", 0.5008, 0.8344, 0.0133], ["C", 0.5053, 0.3387, 0.0138], ["C", 0.6693, 0.6702, 0.0134], ["C", 0.836, 0.0017, 0.0147], ["C", 0.6704, 0.1688, 0.0136], ["C", 0.8368, 0.5034, 0.0134], ["C", 0.0039, 0.8363, 0.0144], ["C", 0.0013, 0.3338, 0.0152], ["Si", 0.1666, 0.6663, 0.055], ["Si", 0.3337, 0.0009, 0.0555], ["Si", 0.1669, 0.1668, 0.0554], ["Si", 0.3334, 0.5, 0.0552], ["Si", 0.4998, 0.8331, 0.0555], ["Si", 0.501, 0.3345, 0.0555], ["Si", 0.6669, 0.667, 0.0555], ["Si", 0.8338, 0.0003, 0.056], ["Si", 0.6674, 0.1671, 0.0556], ["Si", 0.834, 0.5006, 0.0553], ["Si", 0.0007, 0.8337, 0.0558], ["Si", 0.0001, 0.3333, 0.0561], ["C", 0.1667, 0.5, 0.0694], ["C", 0.3333, 0.8333, 0.0694], ["C", 0.1667, 1.0, 0.0694], ["C", 0.3333, 0.3333, 0.0694], ["C", 0.5, 0.6667, 0.0694], ["C", 0.5, 0.1667, 0.0694], ["C", 0.6667, 0.5, 0.0694], ["C", 0.8333, 0.8333, 0.0694], ["C", 0.6667, 1.0, 0.0694], ["C", 0.8333, 0.3333, 0.0694], ["C", 0.0, 0.6667, 0.0694], ["C", 0.0, 0.1667, 0.0694], ["Si", 0.1667, 0.5, 0.1113], ["Si", 0.3333, 0.8333, 0.1113], ["Si", 0.1667, 1.0, 0.1113], ["Si", 0.3333, 0.3333, 0.1113], ["Si", 0.5, 0.6667, 0.1113], ["Si", 0.5, 0.1667, 0.1113], ["Si", 0.6667, 0.5, 0.1113], ["Si", 0.8333, 0.8333, 0.1113], ["Si", 0.6667, 1.0, 0.1113], ["Si", 0.8333, 0.3333, 0.1113], ["Si", 0.0, 0.6667, 0.1113], ["Si", 0.0, 0.1667, 0.1113], ["C", 0.1667, 0.6667, 0.1252], ["C", 0.3333, 0.0, 0.1252], ["C", 0.1667, 0.1667, 0.1252], ["C", 0.3333, 0.5, 0.1252], ["C", 0.5, 0.8333, 0.1252], ["C", 0.5, 0.3333, 0.1252], ["C", 0.6667, 0.6667, 0.1252], ["C", 0.8333, 0.0, 0.1252], ["C", 0.6667, 0.1667, 0.1252], ["C", 0.8333, 0.5, 0.1252], ["C", 0.0, 0.8333, 0.1252], ["C", 0.0, 0.3333, 0.1252], ["Si", 0.1667, 0.6667, 0.167], ["Si", 0.3333, 0.0, 0.167], ["Si", 0.1667, 0.1667, 0.167], ["Si", 0.3333, 0.5, 0.167], ["Si", 0.5, 0.8333, 0.167], ["Si", 0.5, 0.3333, 0.167], ["Si", 0.6667, 0.6667, 0.167], ["Si", 0.8333, 0.0, 0.167], ["Si", 0.6667, 0.1667, 0.167], ["Si", 0.8333, 0.5, 0.167], ["Si", 0.0, 0.8333, 0.167], ["Si", 0.0, 0.3333, 0.167], ["C", 1.0, 0.5, 0.1807], ["C", 0.1667, 0.8333, 0.1807], ["C", 0.0, 0.0, 0.1807], ["C", 0.1667, 0.3333, 0.1807], ["C", 0.3333, 0.6667, 0.1807], ["C", 0.3333, 0.1667, 0.1807], ["C", 0.5, 0.5, 0.1807], ["C", 0.6667, 0.8333, 0.1807], ["C", 0.5, 1.0, 0.1807], ["C", 0.6667, 0.3333, 0.1807], ["C", 0.8333, 0.6667, 0.1807], ["C", 0.8333, 0.1667, 0.1807], ["Si", 1.0, 0.5, 0.2226], ["Si", 0.1667, 0.8333, 0.2226], ["Si", 0.0, 0.0, 0.2226], ["Si", 0.1667, 0.3333, 0.2226], ["Si", 0.3333, 0.6667, 0.2226], ["Si", 0.3333, 0.1667, 0.2226], ["Si", 0.5, 0.5, 0.2226], ["Si", 0.6667, 0.8333, 0.2226], ["Si", 0.5, 1.0, 0.2226], ["Si", 0.6667, 0.3333, 0.2226], ["Si", 0.8333, 0.6667, 0.2226], ["Si", 0.8333, 0.1667, 0.2226], ["C", 0.1667, 0.6667, 0.2365], ["C", 0.3333, 0.0, 0.2365], ["C", 0.1667, 0.1667, 0.2365], ["C", 0.3333, 0.5, 0.2365], ["C", 0.5, 0.8333, 0.2365], ["C", 0.5, 0.3333, 0.2365], ["C", 0.6667, 0.6667, 0.2365], ["C", 0.8333, 0.0, 0.2365], ["C", 0.6667, 0.1667, 0.2365], ["C", 0.8333, 0.5, 0.2365], ["C", 0.0, 0.8333, 0.2365], ["C", 0.0, 0.3333, 0.2365], ["H", 0.1667, 0.6667, 0.2602], ["H", 0.3333, 0.0, 0.2602], ["H", 0.1667, 0.1667, 0.2602], ["H", 0.3333, 0.5, 0.2602], ["H", 0.5, 0.8333, 0.2602], ["H", 0.5, 0.3333, 0.2602], ["H", 0.6667, 0.6667, 0.2602], ["H", 0.8333, 0.0, 0.2602], ["H", 0.6667, 0.1667, 0.2602], ["H", 0.8333, 0.5, 0.2602], ["H", 0.0, 0.8333, 0.2602], ["H", 0.0, 0.3333, 0.2602], ["O", 0.6188, 0.6473, 0.6861], ["Be", 0.7895, 0.9381, 0.8367], ["Mg", 0.2791, 0.2046, 0.8929], ["O", 0.356, 0.1919, 0.964], ["Be", 0.186, 0.7581, 0.9376], ["Mg", 0.8678, 0.5349, 0.9409], ["Be", 0.4906, 0.1884, 0.6534], ["O", 0.1572, 0.1376, 0.6916], ["O", 0.4629, 0.2021, 0.9083], ["Mg", 0.0067, 0.1481, 0.6618], ["O", 0.9859, 0.4664, 0.9634], ["Mg", 0.0193, 0.8667, 0.9327], ["O", 0.9646, 0.9492, 0.7558], ["O", 0.9558, 0.8009, 0.6947], ["O", 0.6874, 0.8053, 0.7501], ["O", 0.4937, 0.4971, 0.641], ["Be", 0.3093, 0.6403, 0.8371], ["Mg", 0.1735, 0.5107, 0.6658], ["O", 0.3206, 0.4108, 0.9041], ["Mg", 0.4553, 0.6379, 0.7074], ["Mg", 0.3321, 0.9916, 0.8308], ["Be", 0.4439, 0.8711, 0.7989], ["O", 0.3407, 0.6657, 0.9621], ["O", 0.1222, 0.2895, 0.7429], ["Mg", 0.9394, 0.7392, 0.8265], ["Be", 0.5806, 0.1917, 0.8905], ["Be", 0.5203, 0.1375, 0.7046], ["Mg", 0.653, 0.4785, 0.6664], ["O", 0.1831, 0.6683, 0.7511], ["O", 0.9859, 0.99, 0.9645], ["O", 0.7961, 0.1105, 0.7528], ["O", 0.5083, 0.0071, 0.9639], ["Mg", 0.6836, 0.1677, 0.9458], ["Mg", 0.5912, 0.5934, 0.7563], ["Be", 0.8511, 0.6537, 0.7107], ["O", 0.1465, 0.1897, 0.7987], ["O", 0.8414, 0.0305, 0.6912], ["O", 0.7984, 0.6417, 0.7438], ["O", 0.5906, 0.5046, 0.8552], ["Be", 0.7563, 0.1025, 0.6736], ["O", 0.9304, 0.6092, 0.8588], ["O", 0.6666, 0.1372, 0.6954], ["Mg", 0.1371, 0.7196, 0.7889], ["O", 0.8348, 0.1577, 0.6433], ["Mg", 0.324, 0.1555, 0.7153], ["O", 0.9185, 0.2886, 0.852], ["O", 0.8225, 0.6566, 0.6418], ["Mg", 0.3436, 0.8427, 0.7318], ["Mg", 0.741, 0.4918, 0.8768], ["Be", 0.5602, 0.6547, 0.6553], ["O", 0.99, 0.3026, 0.9138], ["Mg", 0.2502, 0.5555, 0.7754], ["Mg", 0.4897, 0.8342, 0.9385], ["O", 0.5051, 0.5088, 0.9625], ["Mg", 0.1113, 0.675, 0.8789], ["Mg", 0.9864, 0.4796, 0.8316], ["Be", 0.2782, 0.9242, 0.8954], ["O", 0.4887, 0.025, 0.6431], ["Mg", 0.8017, 0.4861, 0.7722], ["O", 0.8082, 0.5162, 0.6931], ["Mg", 0.8352, 0.1701, 0.8871], ["O", 0.6779, 0.3356, 0.9633], ["O", 0.4628, 0.931, 0.7678], ["O", 0.8239, 0.0651, 0.8155], ["O", 0.7369, 0.9498, 0.8687], ["Be", 0.8404, 0.9475, 0.9494], ["Mg", 0.3193, 0.4823, 0.9436], ["O", 0.1449, 0.8852, 0.8088], ["O", 0.4744, 0.8231, 0.7043], ["Mg", 0.6033, 0.6302, 0.8238], ["O", 0.3342, 0.1658, 0.6405], ["O", 0.3769, 0.191, 0.8204], ["Mg", 0.529, 0.3554, 0.9391], ["O", 0.0463, 0.6836, 0.9195], ["O", 0.6983, 0.5165, 0.9171], ["O", 0.8507, 0.1703, 0.9642], ["O", 0.3492, 0.9916, 0.7035], ["O", 0.2885, 0.4506, 0.6938], ["O", 0.9429, 0.5925, 0.8011], ["O", 0.9206, 0.4402, 0.7405], ["O", 0.6561, 0.8074, 0.6412], ["Mg", 0.8173, 0.8226, 0.6679], ["Be", 0.0002, 0.3186, 0.9482], ["O", 0.3816, 0.5251, 0.7472], ["O", 0.1485, 0.3387, 0.9643], ["Mg", 0.3672, 0.8521, 0.6693], ["O", 0.5676, 0.2281, 0.7381], ["O", 0.2881, 0.1781, 0.7562], ["O", 0.4635, 0.677, 0.8464], ["O", 0.8442, 0.6816, 0.964], ["O", 0.1653, 0.8264, 0.6442], ["O", 0.1236, 0.6172, 0.6954], ["O", 0.6502, 0.2742, 0.8616], ["Be", 0.2569, 0.4118, 0.7261], ["Mg", 0.9593, 0.306, 0.7618], ["Mg", 0.6711, 0.9566, 0.721], ["O", 0.3113, 0.7113, 0.8062], ["O", 0.1753, 0.8514, 0.9638], ["Mg", 0.0231, 0.2359, 0.8235], ["O", 0.673, 0.2794, 0.7962], ["Mg", 0.5752, 0.3475, 0.8294], ["Mg", 0.7144, 0.1729, 0.8298], ["Mg", 0.0006, 0.0853, 0.722], ["O", 0.0073, 0.498, 0.6419], ["Mg", 0.481, 0.2681, 0.7757], ["Be", 0.2454, 0.2118, 0.8267], ["O", 0.5811, 0.4811, 0.7909], ["O", 0.6809, 0.8508, 0.9638], ["O", 0.3295, 0.8542, 0.9201], ["Mg", 0.3489, 0.037, 0.9411], ["Mg", 0.3207, 0.3186, 0.6658], ["Mg", 0.1336, 0.3751, 0.8805], ["O", 0.7945, 0.8083, 0.8217], ["Mg", 0.1354, 0.9593, 0.6706], ["Mg", 0.1342, 0.0116, 0.7809], ["Be", 0.7193, 0.8574, 0.8966], ["Mg", 0.5095, 0.8754, 0.8634], ["Mg", 0.6288, 0.126, 0.7661], ["O", 0.488, 0.2594, 0.6858], ["O", 0.6454, 0.1023, 0.9053], ["O", 0.5638, 0.7405, 0.9078], ["Mg", 0.985, 0.638, 0.6672], ["O", 0.6387, 0.3205, 0.6402], ["O", 0.3407, 0.6725, 0.6438], ["O", 0.5172, 0.9787, 0.8254], ["O", 0.1773, 0.5558, 0.8575], ["O", 0.9927, 0.9808, 0.642], ["Mg", 0.7573, 0.339, 0.7128], ["O", 0.1812, 0.2358, 0.8553], ["Mg", 0.4787, 0.5634, 0.8805], ["O", 0.1603, 0.3264, 0.6422], ["O", 0.0735, 0.4081, 0.7971], ["O", 0.1926, 0.9966, 0.9075], ["Be", 0.0682, 0.574, 0.727], ["Mg", 0.8059, 0.9654, 0.7789], ["Be", 0.833, 0.8011, 0.7468], ["O", 0.839, 0.8793, 0.9187], ["Mg", 0.6806, 0.6733, 0.9383], ["Be", 0.1985, 0.2461, 0.7671], ["O", 0.2963, 0.8721, 0.8657]]}, "definitions": "The barrier for holes is the channel's valence edge less the insulator's, and that for electrons is the insulator's conduction edge less the channel's. By our own rule, the glass's valence edge passes over one filled level for every 20 anions, which in oxides usually puts it 0.2 to 0.7 eV under the highest, and with nitrogen can put it further. Its conduction edge passes over up to as many empty levels that are spread over fewer than ten atoms.", "run_times": ["r²SCAN and HSE06 on the channel's crystal (8 atoms): 8 s on 16 vCPUs (Intel Xeon).", "melt, quench and vibrations of the glass with PET-MAD, 6 runs (140 atoms): 1,816 to 5,240 s each on 4 vCPUs (AMD EPYC, Intel Xeon).", "r²SCAN relaxation of the glass in the DFT code, 6 runs (140 atoms): 173 to 536 s each on 16 vCPUs (AMD EPYC, Intel Xeon).", "levels of the glass in the DFT code, once with HSE06 and twice with dielectric-dependent PBE0, 6 runs (140 atoms): 288 to 560 s each on 16 vCPUs (AMD EPYC, Intel Xeon).", "melt and quench of the insulator on the channel with PET-MAD, 10 runs (308 atoms): 666 to 1,912 s each on 16 vCPUs (AMD EPYC, Intel Xeon).", "r²SCAN relaxation of the stack in the DFT code, 10 runs (404 atoms): 232 to 418 s each on 16 vCPUs (Intel Xeon)."]}